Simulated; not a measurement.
{"step": "cyclo[CH(SiI)CHCHCHCH]* → (Cp)* + SiI*", "abbreviations": {"Cp": "cyclopentadienyl, C5H5"}, "face": "HfSi(210)", "about": "Part of a network of reactions for the thermal atomic layer deposition of HfSi on itself. The slab was cut from the crystal at rev-vdW-DF2's lattice (a = 6.878, b = 3.778, c = 5.234 Å), and is 6.0 Å thick, with its lowest 42% of atoms held and Si outermost. In rev-vdW-DF2 it had the lowest surface energy of 39 endings of 9 low-index faces that aren't polar, each in its smallest cell, at chemical potentials midway between those of the film's equilibria with its two neighbouring solids. In rev-vdW-DF2's tests of this slab with Cl, CO and an adatom, a finer k-mesh than the energies' moved an energy of adsorption by up to 0.004 eV (0.2%), a wider cell (where the site was the same) by 0.009 eV (0.5%), and more held layers by 0.07 eV (4.1%), where the percentages are of those energies' mean size.", "method": "Plane-wave PAW DFT in our DFT code. rev-vdW-DF2 made the structures and vibrations, from starts that learned potentials proposed, and r²SCAN+rVV10, optB88-vdW and RPBE are single points on those structures. optB88-vdW is close kin to rev-vdW-DF2, so their agreement shows little, and RPBE has no dispersion, so it binds large fragments too weakly. A star marks what is adsorbed. Each fragment is alone in its cell on a clean face, where a film that grows is crowded and rough. Energies are electronic, with no zero-point energy unless they say so. The slab is Hf24Si24, with its lowest 20 atoms held, in a cell of 1.07 nm² by 25 Å, with a dipole correction. Its k-mesh is 2×2 shifted for structures and 3×3 for energies, which are extrapolated from a Gaussian smearing of 0.2 eV. Each energy had a search for lower electronic states. rev-vdW-DF2's also tested for a magnet, and the other methods have spin only where it found one. Wavenumbers are with the slab held still, so by the reduced mass the stretch of a bond to one of its atoms is too low, by up to about half where that atom is much the lighter. Reactants and products are each at their lowest found, and apart, from runs that aren't among those timed here. Atoms count as bonded within 1.22 times the sum of their covalent radii plus 0.1 Å, and hollows of different stacking aren't told apart.", "search": "The learned potential PET-MAD began 18 scans and 40 guesses with the bonds half made, and refined the lowest, which it also tried at 24 other places. Another learned potential climbed from 32 copies of the lowest tops. DFT tried 4 of the lowest paths, and a lower one may exist. Moves between sites and conformers are taken to be faster than the step. One calculator jumped between all these structures, which is the likely cause of any warning on its trajectory's energy.", "known_errors": ["Against 15 barriers of small molecules on Ru, Rh, Ir and NiAl, derived from measurements (three are those of functionals that match molecular beams, one of them RPBE), the mean absolute error was 0.41 eV (46% of the mean size) in rev-vdW-DF2, 0.50 (55%) in r²SCAN+rVV10, 0.35 (39%) in optB88-vdW and 0.16 (18%) in RPBE. On average rev-vdW-DF2 put the 7 from the gas 0.56 eV (77%) too low, the 5 splittings on the surface 0.29 eV (31%) too low and the 3 recombinations 0.28 eV (22%) too high. In rev-vdW-DF2, 29 differences between them of over 0.2 eV (0.87 on average) were 58% off, and 86% had the right sign. So rev-vdW-DF2 missed our pass mark (0.2 eV and 25%, with differences under 50% off and 85% right in sign). RPBE met it. Trends between faces are barely tested. No measured case had a halogen, a precursor or a large ligand, or was on Mo or a silicide.", "A random 162 steps were searched again on PET-MAD alone, about three times as hard and from another seed. In rev-vdW-DF2 its top was over 0.1 eV lower (about 14% of a typical barrier) in 24, and that much higher in 11. Only 10 of the lower ones were converged saddles that lead to the products, and those were at most 0.5 eV lower.", "As a test of the program alone, VASP made r²SCAN+rVV10 single points on the same structures for 1099 steps of smaller fragments without spin. Its barriers differed from our DFT code's by a mean 0.004 eV (0.6% of their mean size), and by at most 0.03."], "outcome": "The top is a saddle that was converged on DFT's forces, with a negative curvature along its mode. DFT relaxations from its two sides gave the structures before and after it. Those could stop at 0.05 eV/Å, so either may be a shelf and no true minimum.", "top_above_the_reactants_eV": {"rev-vdW-DF2": 0.48, "r²SCAN+rVV10": 0.57, "optB88-vdW": 0.52, "RPBE": 0.62, "range": "0.14 eV, 26% of their mean size (0.09 eV without RPBE)"}, "reaction_energy_eV": {"rev-vdW-DF2": -0.32, "r²SCAN+rVV10": -0.19, "optB88-vdW": -0.31, "RPBE": -0.29, "range": "0.13 eV, 47% of their mean size (0.13 eV without RPBE)", "signs": "agree"}, "rates": {"about": "By transition-state theory, at kT/h over the highest in free energy of the top and the two sides, with no tunnelling, diffusion or count of equivalent paths. Where two fragments meet, a constant is per site, and is to be multiplied by both coverages. The adsorbate's atoms vibrate harmonically on a rigid slab, with imaginary modes and those under 50 cm⁻¹ raised to that, which understates the entropy of what is loosely bound.", "°C": [200, 300, 400], "forward": {"rev-vdW-DF2_zero_point_change_to_the_top_eV": -0.02, "rev-vdW-DF2_prefactor_over_the_top_at_300_°C_per_s": "9.5e+11", "log10_rate_constant_per_s": {"rev-vdW-DF2": [7.0, 7.9, 8.5], "r²SCAN+rVV10": [6.2, 7.2, 7.9], "optB88-vdW": [6.6, 7.6, 8.2], "RPBE": [5.6, 6.7, 7.5], "range": [1.4, 1.2, 1.0], "range_without_RPBE": [0.8, 0.7, 0.6]}}, "backward": {"rev-vdW-DF2_zero_point_change_to_the_top_eV": -0.05, "rev-vdW-DF2_prefactor_over_the_top_at_300_°C_per_s": "1.2e+12", "log10_rate_constant_per_s": {"rev-vdW-DF2": [4.1, 5.5, 6.5], "r²SCAN+rVV10": [4.6, 5.9, 6.8], "optB88-vdW": [3.7, 5.2, 6.3], "RPBE": [3.0, 4.6, 5.7], "range": [1.6, 1.3, 1.1], "range_without_RPBE": [0.9, 0.7, 0.5]}}}, "in_rev-vdW-DF2": {"apart": {"cyclo[CH(SiI)CHCHCHCH]*": "I to 1 Hf; Si to 2 Hf and 1 Si; C to 1 Hf (×2)", "(Cp)*": "C to 1 Hf (×5)", "SiI*": "Si to 2 Hf and 1 Si; I to 1 Hf"}, "along_the_path": {"before": {"eV_against_the_top_on_the_structures_mesh": -0.47, "parting_Si2–C3_Å": 1.98, "bonded": "I to 1 Hf; Si to 2 Hf and 1 Si; C to 1 Hf (×2)"}, "top": {"eV_against_the_top_on_the_structures_mesh": 0.0, "parting_Si2–C3_Å": 2.09, "bonded": "I to 1 Hf; Si to 3 Hf and 1 Si; C to 1 Hf (×5)"}, "after": {"eV_against_the_top_on_the_structures_mesh": -0.52, "parting_Si2–C3_Å": 3.26, "bonded": "I to 1 Hf; Si to 2 Hf and 1 Si; C to 1 Hf (×5)"}}, "at_the_top": {"bonds_to_the_slab_Å": {"I1–Hf(s)": [3.04], "Si2–Si(s)": [2.35], "Si2–Hf(s)": [2.57, 3.1, 3.31], "C3–Hf(s)": [2.69], "C5–Hf(s)": [2.55], "C7–Hf(s)": [2.56], "C9–Hf(s)": [2.58], "C11–Hf(s)": [2.61]}, "own_bonds_Å": {"I1–Si2": 2.73, "Si2–C3": 2.09, "C3–C5": 1.49, "C5–C7": 1.4, "C7–C9": 1.43, "C3–C11": 1.48, "C9–C11": 1.4}, "bader_charge_e": -0.8, "bader_charges_e": {"I1": -0.48, "Si2": 0.4, "C3": -0.49, "C5": -0.17, "C7": -0.13, "C9": -0.13, "C11": -0.15}, "work_function_eV": {"clean": 4.4, "with_it": 3.93}, "d_band_centre_of_the_bonded_atoms_when_clean_eV": 1.4, "largest_move_of_a_slab_atom_Å": 0.58, "wavenumbers_cm-1": "31 46 76 79 89 120 179 199 233 260 276 312 556 575 730 742 779 805 820 847 892 944 959 1047 1048 1073 1148 1254 1360 1375 1432 2899 3119 3129 3134 3147", "structure_Å": "I1 0.00 0.00 2.70; Si2 -1.98 -1.39 1.44; C3 -3.66 -0.95 2.59; H4 -3.08 -0.95 3.54; C5 -4.72 -1.98 2.51; H6 -4.55 -3.05 2.65; C7 -5.97 -1.35 2.39; H8 -6.94 -1.84 2.40; C9 -5.76 0.06 2.27; H10 -6.55 0.80 2.15; C11 -4.39 0.32 2.35; H12 -3.92 1.31 2.38; Hf(s) 0.40 0.11 -0.30; Hf(s) -1.71 -2.48 -0.87; Hf(s) -4.77 -1.02 0.15; Si(s) -2.39 0.19 -0.25"}}, "doubts": ["Some of these results are doubtful; see the notes after them."], "notes_on_the_results": {"doubts": ["On a rigid slab the saddle has no imaginary mode, so its lowest one is left out of the rates."]}, "run_times": ["a search for a fragment's poses with the learned potential PET-MAD (60 atoms): 481 s on 16 vCPUs (AMD EPYC).", "a search for a step's saddles with the learned potential PET-MAD (60 atoms): 1,009 s on 16 vCPUs (AMD EPYC).", "rev-vdW-DF2 search for a saddle and its ends in our DFT code, with the learned potential PET-MAD choosing the steps, 2 runs (60 atoms): 461 to 905 s each on 16 vCPUs (AMD EPYC).", "rev-vdW-DF2 relaxation of a slab in our DFT code (48 atoms): 69 s on 16 vCPUs (Intel Xeon).", "rev-vdW-DF2 single point on a slab in our DFT code, with a search for lower electronic states, 3 runs (48 to 60 atoms): 46 to 266 s each on 16 vCPUs (AMD EPYC, Intel Xeon).", "r²SCAN+rVV10 single point on a slab in our DFT code, with a search for lower electronic states, 2 runs (48 to 60 atoms): 79 to 94 s each on 16 vCPUs (AMD EPYC).", "optB88-vdW single point on a slab in our DFT code, with a search for lower electronic states, 2 runs (48 to 60 atoms): 55 to 127 s each on 16 vCPUs (Intel Xeon).", "RPBE single point on a slab in our DFT code, with a search for lower electronic states, 2 runs (48 to 60 atoms): 33 to 34 s each on 16 vCPUs (AMD EPYC).", "searches for saddles and their ends with a learned potential, and not DFT (60 atoms): 21 s on one shared H100.", "rev-vdW-DF2 force constants of an adsorbate by finite differences in our DFT code, 2 runs (60 atoms): 825 to 855 s each on 16 vCPUs (Intel Xeon)."]}